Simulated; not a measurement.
{"formula": "KAg11V4O16", "space_group": "Pbca", "property": "cell", "units": {"volume": "Å³ per atom", "a": "Å", "b": "Å", "c": "Å"}, "notes": ["A calculated cell leaves out zero-point and thermal expansion, unless its method names them.", "The starting structure is a measured one from the Crystallography Open Database, with 128 atoms in the primitive cell.", "The ground states with a U are in PBE+U (U = 2.4 eV on V).", "A method without structure_from relaxed the crystal itself. Its time sums all of its runs on this crystal, with any search of magnetic orders. A method with structure_from starts from that ground state, whose runs its time leaves out, and so does one with relaxed_again_from, which then relaxes the crystal by its own method. Runs on elements and free atoms, which many crystals share, are mostly left out too. Machines differ, so like runs' times can differ severalfold. K-points are counted before symmetry."], "calculated": {"the local density approximation": [{"method": "LDA", "program": "our DFT code", "values": {"volume": 13.19, "a": 10.16, "b": 16.077, "c": 10.337}, "vCPU_hours": 8.0, "longest_run": "Our DFT code, LDA single point with band energies (128 atoms, 18 k-points, bands at 21 k-points): 4.9 min on 16 vCPUs (Intel Xeon)"}], "GGAs": [{"method": "BLYP", "program": "our DFT code", "caution": "Some of these results are doubtful; see the notes after them.", "values": {"volume": 16.48, "a": 10.402, "b": 18.551, "c": 10.928}, "vCPU_hours": 6.4, "longest_run": "Our DFT code, BLYP relaxation (128 atoms, 18 k-points, 8 steps): 3.9 min on 16 vCPUs (AMD EPYC)", "notes_on_the_results": {"notes": ["Its relaxation moved far from the starting structure, so its bonding may differ from the real crystal's."]}}, {"method": "PBE", "program": "our DFT code", "values": {"volume": 15.21, "a": 10.414, "b": 17.375, "c": 10.756}, "vCPU_hours": 9.4, "longest_run": "Our DFT code, PBE single point (128 atoms, 32 k-points): 6.3 min on 16 vCPUs (Intel Xeon)"}, {"method": "PBEsol", "program": "our DFT code", "values": {"volume": 13.93, "a": 10.301, "b": 16.491, "c": 10.496}, "vCPU_hours": 8.6, "longest_run": "Our DFT code, PBEsol single point (128 atoms, 8 k-points, spin-polarised): 5.9 min on 16 vCPUs (Intel Xeon)"}, {"method": "revPBE", "program": "our DFT code", "values": {"volume": 16.24, "a": 10.502, "b": 18.124, "c": 10.919}, "vCPU_hours": 6.3, "longest_run": "Our DFT code, revPBE relaxation (128 atoms, 8 k-points, 7 steps): 6.0 min on 16 vCPUs (Intel Xeon)"}, {"method": "RPBE", "program": "our DFT code", "caution": "Some of these results are doubtful; see the notes after them.", "values": {"volume": 20.0, "a": 10.774, "b": 21.351, "c": 11.127}, "vCPU_hours": 5.7, "longest_run": "Our DFT code, RPBE relaxation (128 atoms, 8 k-points, 17 steps): 6.0 min on 16 vCPUs (AMD EPYC)", "notes_on_the_results": {"notes": ["Its relaxation moved far from the starting structure, so its bonding may differ from the real crystal's."]}}], "GGAs with dispersion forces": [{"method": "PBE+D3", "program": "our DFT code", "values": {"volume": 14.3, "a": 10.446, "b": 16.525, "c": 10.603}, "vCPU_hours": 11, "longest_run": "Our DFT code, PBE+D3 single point with band energies (128 atoms, 18 k-points, bands at 45 k-points): 14 min on 16 vCPUs (Intel Xeon)"}, {"method": "revPBE+D3", "program": "our DFT code", "values": {"volume": 14.17}, "vCPU_hours": 9.7, "longest_run": "Our DFT code, revPBE+D3 single point (128 atoms, 32 k-points): 8.0 min on 16 vCPUs (Intel Xeon)", "notes_on_the_results": {"notes": ["Its relaxed structure has space group Cmce."]}}], "meta-GGAs": [{"method": "LAK", "program": "VASP 6.6.1", "values": {"volume": 15.4, "a": 10.576, "b": 17.164, "c": 10.861}}, {"method": "r²SCAN", "program": "our DFT code", "values": {"volume": 14.34, "a": 10.421, "b": 16.594, "c": 10.612}, "vCPU_hours": 6.0, "longest_run": "Our DFT code, r²SCAN single point (128 atoms, 8 k-points, spin-polarised): 4.2 min on 16 vCPUs (AMD EPYC)"}, {"method": "r²SCAN+D3", "program": "our DFT code", "values": {"volume": 13.95, "a": 10.413, "b": 16.314, "c": 10.507}, "vCPU_hours": 9.1, "longest_run": "Our DFT code, r²SCAN+D3 relaxation (128 atoms, 8 k-points, 8 steps): 6.9 min on 16 vCPUs (Intel Xeon)"}, {"method": "r²SCAN+D4", "program": "our DFT code", "values": {"volume": 14.06, "a": 10.416, "b": 16.38, "c": 10.544}, "vCPU_hours": 6.2, "longest_run": "Our DFT code, r²SCAN+D4 single point (128 atoms, 24 k-points): 5.1 min on 16 vCPUs (Intel Xeon)"}, {"method": "r²SCAN+rVV10", "program": "our DFT code", "values": {"volume": 13.88, "a": 10.407, "b": 16.285, "c": 10.481}, "vCPU_hours": 7.6, "longest_run": "Our DFT code, r²SCAN+rVV10 single point (128 atoms, 8 k-points, spin-polarised): 6.3 min on 16 vCPUs (Intel Xeon)"}, {"method": "SCAN", "program": "VASP 6.6.1", "values": {"volume": 14.21, "a": 10.388, "b": 16.554, "c": 10.581}}], "functionals with a Hubbard U": [{"method": "PBE+U", "program": "our DFT code", "values": {"volume": 15.24, "a": 10.408, "b": 17.406, "c": 10.767}, "vCPU_hours": 8.2, "longest_run": "Our DFT code, PBE+U relaxation (128 atoms, 8 k-points, 7 steps): 8.1 min on 16 vCPUs (Intel Xeon)"}], "hybrid functionals": [{"method": "B3LYP", "program": "our DFT code", "values": {"volume": 15.96, "a": 10.43, "b": 18.054, "c": 10.849}, "vCPU_hours": 13, "longest_run": "Our DFT code, B3LYP relaxation (128 atoms, 2 k-points, 7 steps): 5.9 min on 32 vCPUs (Intel Xeon)"}, {"method": "HSE06", "program": "our DFT code", "values": {"volume": 15.11, "a": 10.443, "b": 17.241, "c": 10.744}, "vCPU_hours": 12, "longest_run": "Our DFT code, HSE06 relaxation (128 atoms, 2 k-points, 8 steps): 6.1 min on 32 vCPUs (Intel Xeon)"}, {"method": "HSE06+D3", "program": "our DFT code", "values": {"volume": 14.1, "a": 10.435, "b": 16.382, "c": 10.561}, "vCPU_hours": 15, "longest_run": "Our DFT code, HSE06 single point with band energies (128 atoms, 4 k-points, bands at 3 k-points): 7.1 min on 32 vCPUs (Intel Xeon)"}, {"method": "HSEsol", "program": "our DFT code", "values": {"volume": 14.18, "a": 10.325, "b": 16.64, "c": 10.562}, "vCPU_hours": 58, "longest_run": "Our DFT code, HSEsol relaxation (128 atoms, 2 k-points, 7 steps): 94 min on 32 vCPUs (Intel Xeon)"}, {"method": "PBE0", "program": "our DFT code", "values": {"volume": 15.06, "a": 10.452, "b": 17.167, "c": 10.743}, "vCPU_hours": 11, "longest_run": "Our DFT code, r²SCAN single point (128 atoms, 8 k-points, spin-polarised): 4.2 min on 16 vCPUs (AMD EPYC)"}, {"method": "r²SCAN0", "program": "our DFT code", "values": {"volume": 14.54, "a": 10.459, "b": 16.674, "c": 10.671}, "vCPU_hours": 12, "longest_run": "Our DFT code, r²SCAN0 relaxation (128 atoms, 2 k-points, 7 steps): 5.3 min on 32 vCPUs (Intel Xeon)"}, {"method": "r²SCANh", "program": "our DFT code", "values": {"volume": 14.42, "a": 10.435, "b": 16.629, "c": 10.637}, "vCPU_hours": 11, "longest_run": "Our DFT code, r²SCANh relaxation (128 atoms, 2 k-points, 6 steps): 4.6 min on 32 vCPUs (Intel Xeon)"}]}, "without_a_value": [{"methods": ["revTPSS in VASP", "MS2 in VASP", "AM05 in VASP", "BEEF-vdW in VASP", "vdW-DF2 in VASP", "rev-vdW-DF2 in VASP", "optB86b-vdW in VASP", "optB88-vdW in VASP", "vdW-DF-cx in VASP", "vdW-DF3-opt2 in VASP", "rVV10 in VASP", "PBEsol in VASP", "r²SCAN in VASP", "r²SCAN in ABINIT", "PBE in VASP"], "why": "It gave no result. It was stopped before it finished."}, {"methods": ["r²SCAN-L in VASP"], "why": "Our set-up doesn't run it."}, {"methods": ["OFR2 in VASP"], "why": "Our set-up doesn't run it."}]}